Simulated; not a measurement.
{"material": "amorphous SiO₂/largely crystalline HfO₂ with an oxide layer of 75% B and 25% Sm", "family": "dipole layers between amorphous silica and largely crystalline hafnia", "design": {"dopant": "Sm", "codopant": "B", "share": 75}, "added_cations_1e14_per_cm2": {"B": 5.44, "Sm": 1.81}, "method": "Learned potentials made this structure. NEP89 quenched the two films, and PET-MAD relaxed them, and then, with every mass set to 25 u, melted the middle of the stack at 5000 K, held it at 3200 K for 4.5 ps, cooled it to 1400 K in 9 ps and then to 100 K, and relaxed it. r²SCAN in our DFT code at 500 eV (PAW, Γ point, dipole correction) then relaxed it for up to 12 steps, towards 0.12 eV/Å. Atoms tagged 0 stayed where the potentials put them, and those tagged 2 moved as one body. The undoped stacks' and crystalline oxides' values were calculated beforehand in our DFT code, with the same PAW files. A threshold shift is the vacuum step of a blank, which is the same stack with a layer of HfO₂, less this stack's. The learned potential is poor for open 4f shells, so it melted Y in place of Sm, and only the DFT relaxation tells the two apart. There Sm is trivalent, with its 4f electrons held in the core, so their levels are left out of the gap.", "check_against_measurements": "This method missed its check: for six elements, differences between mean shifts were 0.32 V off, where 0.25 was allowed and predicting no change gives 0.44. That supports a large change's direction, and not its size. The other quantities are unchecked. No measured shift was compared for B. No measured shift was compared for Sm.", "limits": "There is no silicon channel, gate metal or fixed charge, and the layer was put at the interface by hand. The potentials have no explicit long-range electrostatics. PET-MAD's energies favour large dipoles more than r²SCAN's do, so it probably exaggerates differences between layers. The slab's free faces can set its gap. The melt's height is fixed by an assumed volume for each oxide, which the added thickness mostly repeats.", "note": "This is one small glass. Its step scatters from glass to glass by 0.6 to 1.2 V, depending on the layer, so only the mean of many is a prediction. A state's shares are as our DFT code divides it among the atoms, and another division would give other shares.", "caution": "Some of these results are doubtful; see the notes after them.", "zero_of_the_shifts": "The blank only adds HfO₂ to HfO₂, which should shift nothing, yet its vacuum step lies 0.26 ± 0.05 V from that of the stack with no layer, for an unknown cause. So the zero of these shifts is unsure by about that much, and those from the blank were mostly more negative than the measured ones. This layer's mean shift is negative from the blank and positive from the stack with no layer, so the calculation doesn't show which way it moves a threshold.", "threshold_shift_of_all_cells_V": {"mean": -0.208, "standard_error": 0.078, "cells": 127, "mean_from_the_stack_with_no_layer": 0.052}, "r2SCAN": {"vacuum_step_hafnia_less_silica_eV": -1.492, "slab_gap_eV": 4.311, "highest_filled_state_shares": {"O": 0.96, "Si": 0.03, "Hf": 0.0, "B": 0.0, "Sm": 0.01}, "lowest_empty_state_shares": {"O": 0.4, "Si": 0.0, "Hf": 0.6, "B": 0.0, "Sm": 0.0}, "threshold_shift_V": -0.078, "largest_force_left_eV_per_angstrom": 0.122, "dopants": {"B": {"effective_coordination_number": 2.95, "oxygen_bond_angstrom": 1.365, "share_of_its_oxygens_on_Si": 0.47, "share_of_its_oxygens_on_Hf": 0.53}, "Sm": {"effective_coordination_number": 4.37, "oxygen_bond_angstrom": 2.274, "share_of_its_oxygens_on_Si": 0.44, "share_of_its_oxygens_on_Hf": 0.56}}, "Si_O_Si_bridges": 42, "oxygens_on_one_Si": 12, "O_O_bonds": 0}, "structure_from_the_learned_potentials": {"cell_angstrom": [10.5, 10.5, 29.0], "elements": "O Si Si O O Si Si O O Si O O O O O O Si Si O O O O O Si O O O O O Si O O Si Si Si O O O O O Si O Si O O Si O Si O O O O O O Si Si Si O Si O Si O O O O O Si Si Si O O O O O O O Hf O O Hf Hf O Hf O Hf O O Hf O O O Hf O O Hf O Hf O O Hf O O O O Hf O O O Hf Hf O O O Hf O Hf O Hf O O O Hf O Hf O Hf O O O Hf O O Hf O O Hf O Hf O O O Hf O O O O O O B O O O B O Sm B O B O B B Sm O O", "tags": "01110110100100100000110011110000010110001101001101000110001101001101100012212112121121211212222111121122221221122221211121122112121112212211212211111111111111111111", "positions_angstrom": [[3.617, 1.126, 7.562], [0.787, 0.72, 11.641], [6.901, 0.749, 11.824], [7.842, 0.668, 10.453], [2.63, 7.328, 5.736], [7.784, 6.303, 11.604], [3.718, 1.27, 11.477], [6.095, 4.151, 5.973], [7.529, 6.608, 13.16], [1.507, 3.139, 6.358], [9.418, 0.23, 6.19], [1.285, 7.788, 9.984], [2.141, 4.634, 6.12], [0.182, 6.115, 6.182], [6.11, 3.02, 10.363], [10.441, 2.784, 6.026], [6.279, 2.517, 6.163], [1.749, 6.162, 6.512], [7.219, 9.412, 7.041], [8.988, 1.961, 8.112], [2.405, 0.348, 11.801], [7.284, 2.205, 12.452], [2.459, 2.173, 5.462], [8.832, 9.543, 7.142], [7.892, 4.66, 11.522], [4.275, 8.116, 11.346], [9.124, 7.066, 11.095], [2.153, 8.529, 13.092], [9.32, 8.074, 6.746], [2.61, 7.685, 8.831], [4.846, 8.746, 6.502], [6.202, 2.205, 7.762], [6.778, 5.261, 6.963], [6.863, 9.75, 14.573], [9.443, 6.507, 7.118], [10.496, 1.136, 10.279], [5.237, 0.663, 11.534], [1.699, 2.822, 7.953], [9.465, 6.393, 8.749], [7.808, 2.2, 5.711], [0.883, 9.408, 13.625], [6.362, 6.6, 10.818], [3.26, 8.761, 6.279], [6.825, 8.151, 14.757], [5.09, 1.649, 5.446], [9.194, 1.832, 6.488], [3.132, 1.662, 10.034], [3.355, 7.549, 12.605], [9.324, 9.931, 8.641], [0.517, 5.334, 10.846], [3.969, 6.852, 9.145], [2.619, 8.9, 7.757], [6.53, 4.688, 8.463], [0.06, 9.935, 12.303], [6.746, 3.56, 11.755], [3.077, 2.262, 8.589], [6.088, 8.315, 7.409], [6.265, 6.781, 6.918], [10.453, 6.653, 10.113], [0.688, 2.016, 12.693], [3.602, 1.123, 5.932], [3.636, 2.636, 12.39], [8.343, 5.433, 6.618], [1.749, 6.509, 8.119], [7.236, 10.188, 13.022], [3.286, 1.175, 18.972], [5.746, 3.326, 8.84], [9.121, 0.855, 9.397], [5.175, 7.456, 10.14], [5.972, 8.356, 9.041], [3.092, 10.142, 5.429], [4.138, 3.494, 8.69], [9.722, 3.032, 19.24], [0.316, 8.051, 21.548], [0.365, 9.802, 23.502], [7.782, 10.178, 15.837], [1.73, 9.8, 22.028], [0.847, 2.638, 14.94], [3.709, 8.911, 15.892], [6.979, 2.793, 22.046], [0.397, 7.944, 19.373], [5.568, 1.048, 21.558], [7.972, 2.61, 18.203], [4.374, 6.306, 19.209], [9.571, 4.544, 23.138], [0.464, 5.297, 14.459], [8.423, 9.798, 23.568], [0.516, 4.662, 19.35], [0.1, 8.534, 14.685], [8.091, 4.543, 21.759], [8.752, 2.962, 16.438], [6.979, 6.294, 22.046], [3.166, 9.798, 23.562], [8.425, 6.298, 23.568], [1.73, 2.799, 22.025], [6.667, 9.827, 19.851], [5.408, 7.927, 19.451], [1.573, 6.324, 19.924], [3.847, 3.902, 14.336], [6.982, 9.795, 22.041], [8.916, 0.685, 18.668], [1.487, 8.241, 17.702], [5.609, 2.794, 23.518], [5.564, 4.543, 21.56], [1.729, 6.3, 22.027], [2.845, 8.05, 21.744], [9.65, 6.122, 19.333], [8.094, 8.045, 21.754], [9.569, 8.046, 23.138], [5.498, 4.658, 19.286], [4.802, 4.304, 17.381], [5.565, 8.039, 21.559], [8.424, 2.793, 23.571], [9.571, 1.047, 23.137], [5.61, 6.292, 23.518], [2.588, 10.036, 17.766], [0.314, 4.549, 21.546], [5.34, 0.963, 19.454], [6.498, 1.089, 17.844], [6.85, 6.356, 19.921], [0.366, 2.799, 23.503], [4.602, 5.133, 15.697], [6.685, 2.682, 19.898], [4.312, 4.547, 23.14], [5.609, 9.796, 23.509], [10.303, 4.036, 15.933], [1.07, 0.807, 17.657], [2.848, 1.048, 21.742], [7.293, 4.582, 18.166], [4.313, 8.046, 23.14], [4.26, 9.502, 18.908], [3.723, 0.594, 16.429], [0.211, 1.146, 19.327], [2.844, 4.552, 21.744], [0.365, 6.298, 23.504], [7.703, 9.801, 17.802], [0.319, 1.053, 21.546], [4.314, 1.046, 23.138], [6.658, 7.97, 17.803], [1.238, 9.808, 19.858], [8.096, 1.046, 21.751], [8.125, 6.454, 18.068], [3.167, 2.799, 23.554], [3.167, 6.301, 23.559], [5.541, 4.098, 12.706], [4.18, 3.07, 19.755], [3.21, 6.63, 15.763], [1.752, 2.804, 19.8], [4.313, 10.2, 15.652], [9.181, 8.422, 18.335], [5.351, 10.357, 14.799], [4.339, 7.656, 13.939], [3.056, 2.42, 19.439], [9.319, 5.969, 16.536], [1.364, 4.578, 12.632], [4.38, 3.532, 13.154], [6.307, 5.901, 15.118], [3.767, 7.744, 15.172], [0.983, 4.608, 17.422], [6.876, 6.871, 14.321], [0.944, 1.64, 14.067], [0.718, 6.995, 15.927], [2.886, 6.041, 12.426], [1.294, 0.348, 14.36]]}, "structure_after_r2SCAN": {"cell_angstrom": [10.5, 10.5, 29.0], "elements": "O Si Si O O Si Si O O Si O O O O O O Si Si O O O O O Si O O O O O Si O O Si Si Si O O O O O Si O Si O O Si O Si O O O O O O Si Si Si O Si O Si O O O O O Si Si Si O O O O O O O Hf O O Hf Hf O Hf O Hf O O Hf O O O Hf O O Hf O Hf O O Hf O O O O Hf O O O Hf Hf O O O Hf O Hf O Hf O O O Hf O Hf O Hf O O O Hf O O Hf O O Hf O Hf O O O Hf O O O O O O B O O O B O Sm B O B O B B Sm O O", "tags": "01110110100100100000110011110000010110001101001101000110001101001101100012212112121121211212222111121122221221122221211121122112121112212211212211111111111111111111", "positions_angstrom": [[3.617, 1.126, 7.562], [0.971, 0.703, 11.436], [7.006, 0.782, 11.715], [7.961, 0.772, 10.387], [2.63, 7.328, 5.736], [7.796, 6.355, 11.58], [3.84, 1.21, 11.424], [6.095, 4.151, 5.973], [7.628, 6.645, 13.146], [1.507, 3.139, 6.358], [9.418, 0.23, 6.19], [1.289, 7.834, 9.96], [2.141, 4.634, 6.12], [0.182, 6.115, 6.182], [6.092, 3.044, 10.371], [10.441, 2.784, 6.026], [6.279, 2.517, 6.163], [1.749, 6.162, 6.512], [7.219, 9.412, 7.041], [8.988, 1.961, 8.112], [2.56, 0.218, 11.706], [7.327, 2.223, 12.41], [2.459, 2.173, 5.462], [8.832, 9.543, 7.142], [7.882, 4.711, 11.472], [4.201, 8.284, 11.238], [9.14, 7.101, 11.062], [2.091, 8.511, 13.237], [9.32, 8.074, 6.746], [2.61, 7.685, 8.831], [4.846, 8.746, 6.502], [6.202, 2.205, 7.762], [6.778, 5.261, 6.963], [7.05, 9.872, 14.386], [9.443, 6.507, 7.118], [10.673, 1.127, 10.086], [5.361, 0.625, 11.38], [1.699, 2.822, 7.953], [9.465, 6.393, 8.749], [7.808, 2.2, 5.711], [0.813, 9.538, 13.515], [6.324, 6.682, 10.887], [3.26, 8.761, 6.279], [6.984, 8.293, 14.678], [5.09, 1.649, 5.446], [9.194, 1.832, 6.488], [3.116, 1.736, 10.07], [3.378, 7.7, 12.559], [9.324, 9.931, 8.641], [0.565, 5.367, 10.743], [3.969, 6.852, 9.145], [2.619, 8.9, 7.757], [6.53, 4.688, 8.463], [0.154, 9.978, 12.092], [6.774, 3.585, 11.741], [3.077, 2.262, 8.589], [6.088, 8.315, 7.409], [6.265, 6.781, 6.918], [10.461, 6.691, 10.08], [0.872, 2.034, 12.426], [3.602, 1.123, 5.932], [3.79, 2.502, 12.426], [8.343, 5.433, 6.618], [1.749, 6.509, 8.119], [7.424, 10.175, 12.818], [3.539, 1.699, 18.5], [5.746, 3.326, 8.84], [9.218, 0.875, 9.347], [5.149, 7.503, 10.142], [5.972, 8.356, 9.041], [3.092, 10.142, 5.429], [4.138, 3.494, 8.69], [9.944, 3.505, 18.841], [0.551, 8.516, 21.216], [0.6, 10.267, 23.171], [7.966, 10.444, 15.581], [1.966, 10.266, 21.696], [0.915, 2.857, 14.592], [4.026, 9.14, 15.791], [7.215, 3.259, 21.715], [0.609, 8.393, 19.055], [5.803, 1.514, 21.226], [8.153, 3.034, 17.884], [4.599, 6.725, 18.883], [9.806, 5.01, 22.807], [0.572, 5.509, 14.2], [8.658, 10.263, 23.236], [0.761, 5.109, 19.007], [-0.141, 8.797, 14.52], [8.326, 5.009, 21.428], [8.84, 3.314, 16.085], [7.214, 6.76, 21.714], [3.401, 10.264, 23.23], [8.66, 6.763, 23.236], [1.965, 3.265, 21.693], [6.888, 10.27, 19.532], [5.601, 8.366, 19.126], [1.798, 6.782, 19.587], [3.787, 3.987, 14.223], [7.218, 10.261, 21.71], [9.129, 1.135, 18.376], [1.678, 8.698, 17.395], [5.844, 3.259, 23.187], [5.799, 5.008, 21.228], [1.964, 6.766, 21.696], [3.081, 8.516, 21.412], [9.889, 6.549, 18.973], [8.329, 8.511, 21.423], [9.805, 8.512, 22.806], [5.696, 5.065, 19.028], [4.895, 4.496, 17.226], [5.8, 8.504, 21.228], [8.659, 3.259, 23.24], [9.807, 1.512, 22.805], [5.845, 6.757, 23.187], [2.777, 10.469, 17.464], [0.549, 5.014, 21.215], [5.54, 1.417, 19.14], [6.697, 1.514, 17.536], [7.072, 6.809, 19.609], [0.602, 3.265, 23.172], [4.622, 5.261, 15.532], [6.903, 3.128, 19.586], [4.548, 5.013, 22.808], [5.844, 10.261, 23.177], [10.462, 4.308, 15.67], [1.259, 1.249, 17.331], [3.083, 1.513, 21.41], [7.44, 5.004, 17.865], [4.548, 8.512, 22.808], [4.445, 9.975, 18.658], [3.825, 0.898, 15.972], [0.423, 1.612, 18.999], [3.079, 5.018, 21.412], [0.601, 6.763, 23.173], [7.926, 10.209, 17.552], [0.554, 1.519, 21.214], [4.549, 1.512, 22.807], [6.856, 8.403, 17.518], [1.475, 10.276, 19.526], [8.332, 1.511, 21.42], [8.307, 6.857, 17.766], [3.402, 3.264, 23.223], [3.402, 6.766, 23.228], [5.593, 4.096, 12.736], [4.389, 3.466, 19.605], [3.402, 6.876, 15.621], [1.978, 3.245, 19.465], [4.511, 10.433, 15.373], [9.387, 8.83, 18.033], [5.557, 10.548, 14.53], [4.465, 7.94, 13.776], [3.291, 2.868, 19.121], [9.462, 6.223, 16.266], [1.546, 4.546, 12.49], [4.432, 3.499, 13.142], [6.31, 6.087, 15.057], [3.997, 7.986, 15.055], [1.221, 5.003, 17.075], [6.965, 7.004, 14.266], [1.021, 1.765, 13.826], [0.912, 7.287, 15.632], [3.034, 6.171, 12.364], [1.276, 0.479, 14.213]]}, "notes_on_the_results": {"known_limit": "Where our DFT code holds a lanthanide's 4f shell in the core, it uses pslibrary's PAW files with an added f projector. That projector was set by agreement with VASP, so a repeat in VASP isn't wholly independent. "}, "run_times": ["melt and quench of 2 cells with the learned potential PET-MAD, 64 runs (164 atoms): 2,184 to 7,458 s each on 4 vCPUs (AMD EPYC, Intel Xeon).", "r²SCAN relaxation in our DFT code, 128 runs (164 atoms): 127 to 865 s each on 16 vCPUs (AMD EPYC, Intel Xeon).", "HSE06 single point in our DFT code, 4 runs (164 atoms): 640 to 742 s each on 16 vCPUs (AMD EPYC, Intel Xeon)."]}